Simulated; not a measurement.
{"formula": "TaPt2Cu", "space_group": "Pmmn", "property": "relaxed structure and formation energy", "method": {"name": "r²SCAN", "program": "dft", "known_error": "On alloys and other crystals with few anions or none in our tests, it missed measured formation enthalpies by 0.05 eV per atom and volumes by 1.5% on average. Its competing phases and elements may have used any of our builds. Put on one zero, their energies agreed within 0.13 meV per atom in nine of ten, but about one magnetic run in fifty ended in another state."}, "notes": ["A learned potential took the relaxation's first steps, and DFT finished it. No distortion of lower symmetry was looked for, except any that an order of spins or orbitals brings, so the crystal may be unstable against one.", "The values with spin–orbit coupling rest on a further run, with no atom moved. All the others leave it out.", "The hull is built from a list of measured and predicted phases of these elements, in the same method. Most of those were relaxed by a learned potential and then loosely by DFT, which in a few left the potential's cell as it was.", "In our tests the cohesive energies of 22 transition metals missed by 0.4 eV per atom on average, and a compound carries its elements' errors in proportion.", "The states at the Fermi level are averaged over about 0.1 eV.", "The formation energy is relative to bcc Ta, fcc Pt and fcc Cu.", "Our list of phases has no other structure of this formula, so none was compared."], "values": {"formation_energy_eV_per_atom": -0.642, "energy_above_hull_meV_per_atom": 0, "cohesive_energy_eV_per_atom": 6.45, "band_gap_eV": 0.0, "states_at_fermi_level_per_eV_per_atom": 0.36, "unenhanced_sommerfeld_coefficient_mJ_per_K2_per_mol_of_atoms": 0.84, "density_g_per_cm3": 17.8, "volume_Å3_per_atom": 14.8, "magnetic_order": "none", "formation_energy_with_spin_orbit_eV_per_atom": -0.634, "band_gap_with_spin_orbit_eV": 0.0, "states_at_fermi_level_with_spin_orbit_per_eV_per_atom": 0.36, "dimensions_of_bonding": 3, "is_polar": false, "nearest_neighbours_Å": {"Ta–Pt": 2.66, "Pt–Cu": 2.71}, "neighbours": {"Ta": "8 Pt (2 at 2.66, 4 at 2.76 and 2 at 2.82 Å) and 4 Cu (2 at 2.75 and 2 at 2.78 Å) [anticuboctahedron]", "Pt": "4 Ta (1 at 2.66, 2 at 2.76 and 1 at 2.82 Å), 4 Cu (1 at 2.71 and 3 at 2.75 Å) and 4 Pt (1 at 2.73, 1 at 2.76 and 2 at 2.85 Å) [anticuboctahedron]", "Cu": "8 Pt (2 at 2.71 and 6 at 2.75 Å) and 4 Ta (2 at 2.75 and 2 at 2.78 Å) [anticuboctahedron]"}, "shortest_distances_of_other_pairs_Å": {"Ta–Ta": 3.88, "Cu–Cu": 3.94}, "lowest_mixture_of_other_formulas": [{"formula": "TaPt2", "space_group": "Cmcm", "share_of_atoms": 0.75, "formation_energy_eV_per_atom": -0.817, "structure_is_from": "the Materials Project"}, {"formula": "Cu", "share_of_atoms": 0.25}], "energy_above_that_mixture_meV_per_atom": -30}, "structure": {"origin_choice": 2, "cell": {"a": 4.551, "b": 5.493, "c": 4.737}, "sites": [["Ta", "2a", 0.25, 0.25, 0.1615], ["Pt", "4e", 0.25, 0.5013, 0.6815], ["Cu", "2b", 0.25, 0.75, 0.1765]], "relaxed_in": "r²SCAN", "before_relaxation": {"source": "a calculated one from the Open Quantum Materials Database", "space_group": "Pmmn", "origin_choice": 2, "cell": {"a": 4.588, "b": 5.53, "c": 4.768}, "sites": [["Ta", "2a", 0.25, 0.25, 0.1616], ["Pt", "4e", 0.25, 0.5017, 0.681], ["Cu", "2b", 0.25, 0.75, 0.1751]]}}, "notes_on_the_results": {"notes": ["The relaxed crystal is itself among the listed phases, one from OQMD.", "No lower state came from starting with parallel or opposed spins."]}, "run_times": {"relaxation_and_ground_state": ["The learned potential PET-MAD, first guess at the structure, which DFT may not use (8 atoms): 15 s on 4 vCPUs (AMD EPYC).", "r²SCAN single point, 7 runs (8 atoms): from 10 s (72 k-points, spin-polarised) to 24 s (256 k-points, spin-polarised, light settings) on 4 vCPUs (AMD EPYC), summing to 1.9 min.", "r²SCAN single point, 4 runs (16 atoms, 128 k-points, spin-polarised, light settings): 10 to 20 s each on 16 vCPUs (AMD EPYC), summing to 63 s.", "r²SCAN relaxation, 2 runs (8 atoms): 11 s (300 k-points, 5 steps) and 12 s (784 k-points, 4 steps) on 16 vCPUs (AMD EPYC).", "r²SCAN single point with band energies (8 atoms, 360 k-points, bands at 320 k-points): 10 s on 16 vCPUs (AMD EPYC).", "r²SCAN single point with density of states (8 atoms, 192 k-points, 1,536-point k-mesh for the density of states): 13 s on 16 vCPUs (AMD EPYC).", "r²SCAN+SOC single point with density of states (8 atoms, 192 k-points, 1,536-point k-mesh for the density of states): 27 s on 16 vCPUs (AMD EPYC).", "Together these used 45 vCPU-minutes."]}}